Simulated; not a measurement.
{"material": "HfO2 with In on 6.25% of the cation sites and Ta on 6.25% of the cation sites, stress-free", "series": ["Fluorite oxides with 2 In on cation sites and 2 Ta on cation sites, in a cell of 32 formula units, stress-free: the host changes", "HfO2 with 2 X on cation sites and 2 Ta on cation sites, in a cell of 32 formula units, stress-free: the element X changes", "HfO2 with n In on cation sites and n Ta on cation sites, in a cell of 32 formula units, stress-free: the number n changes"], "method": "Plane-wave PAW DFT in our DFT code, with static nuclei, in a neutral periodic cell of 32 formula units, Hf28In2Ta2O64. Structures were searched with the learned potential PET-MAD, which also proposed the steps, and relaxed on r²SCAN+rVV10's forces at the k-point (¼, ¼, ¼). Values in r²SCAN, PBEsol and LDA are each relaxed again in that functional, on its own lattice, and HSE06's are single points on the r²SCAN+rVV10 structures. Energies, gaps and charges are taken on four k-points that include Γ, after a search for lower electronic states, which also tries spin in the main method, and in the others if the gap is narrow. A gap is between the last filled and the first empty level there, a defect's included. The smooth cutoff is centred at 570 eV, or 510 eV in HSE06. The cell's edges are free and its angles held. The polar phase's long axis is a, its polar and spacer layers alternate along b, and its polar axis is c. Space groups are those of the pure oxides. The starting state was tested for a plateau by relaxing its atoms further, towards 0.001 eV/Å, and then its cell if they moved, and any fall of over 0.5 meV per formula unit was kept. The reversed states and any minimum on a route weren't tested so. The cations are in one fixed quasi-random arrangement. Coordinations are Hoppe's effective ones, with their weighted bond lengths. The dopants' and vacancies' sites aren't searched again in the reversed state, so it can differ in energy. Uniform reversal is a climbing elastic band on which the rows of anions along c are held in step, as is the ions' net shift along a and b. The atoms are otherwise free. A barrier is its top over the starting state. That top wasn't tested for a second unstable direction, so a lower way may lie beside it. The polarisation is half the charge that a reversal moves along c, by Berry phases. Those phases, and the images' and the reversed state's energies, are at (¼, ¼, ¼). The steepest slope is the field along c at which the band's own path would run downhill throughout. Nothing is relaxed in a field, so it only estimates the intrinsic coercive field. Real films switch by nuclei and moving walls, at lower fields. The free path holds no atoms, and its barrier depends on the cell's size. It was searched with PET-MAD, on which its way between the saddles rests. The other methods have only the saddle that is highest in the main one.", "known_errors": ["The checks against measurements give mean differences, for r²SCAN+rVV10 unless another method is named. Our marks were set beforehand. A value's is in brackets, and changes between compositions or stresses have to be within 50% of their size, with 80% going the right way.", "The polarisation by the tetragonal route, against spontaneous ones inferred from Y-doped HfO2 films: 12% off on 3 values (mark 20%). This met our marks.", "That polarisation, against √3 times the remanent one of (111) HfO2 films with Ce, Y or Zr: 2.1 times as large on 5 values (mark 20%); the changes are 46% off; 2 of 2 go the right way. This missed our marks. A remanent value counts only the part of a film that is polar and switches.", "The steepest slope of a uniform reversal's energy against its polarisation, on the route where it's least, against the coercive fields along c of (111) HfO2 films with Ce, Y or Zr: 7.7 times as large on 5 values (mark 50%). This missed our marks. Films switch by nuclei and moving walls.", "Barriers have no measured values. Other dopants weren't checked, nor the effects of vacancies or strain.", "VASP's r²SCAN+rVV10 differs by 4% on 22 barriers (of 74 meV per formula unit on average).", "In undoped crystals, on 24 barriers (of 106 meV per formula unit on average), the differences from the RPA are 5% for r²SCAN+rVV10, 7% for r²SCAN, 5% for PBEsol, 9% for LDA and 12% for HSE06.", "The free path is searched twice, the second time harder, and the lower sound one is kept. ", "Our DFT code warns that the Berry phases' mesh is coarse, but 2×2×4 k-points changed 15 polarisations by 0.3% at most.", "Another quasi-random arrangement of the dopants changed 48 uniform barriers by 11% on average, and 37 meV per formula unit at most."], "starting_state": {"r²SCAN+rVV10": {"a_b_c_A": [5.232, 5.013, 5.045], "volume_per_cation_site_A3": 33.08, "by_element": {"In": {"coordination": 6.6, "bond_A": 2.192, "bader_charge_e": 2.03}, "Hf": {"coordination": 6.8, "bond_A": 2.13, "bader_charge_e": 2.73}, "Ta": {"coordination": 6.6, "bond_A": 2.045, "bader_charge_e": 3.04}, "O": {"coordination": 3.4, "bond_A": 2.125, "bader_charge_e": -1.35}}, "mean_anion_shifts_from_fluorite_A": {"tetragonal_along_a": 0.354, "polar_along_c": 0.285, "antipolar_along_c": 0.288}}, "gap_eV": {"r²SCAN+rVV10": 4.24, "HSE06": 5.4}}, "uniform_reversal": {"by the tetragonal structure": {"motion": "The threefold oxygens go back through their fluorite sites, and the same layers end polar.", "barrier_meV_per_formula_unit": {"r²SCAN+rVV10": 81.6, "r²SCAN": 79.5, "PBEsol": 75.8, "LDA": 75.8, "HSE06": 75.5}, "polarisation_uC_per_cm2": {"r²SCAN+rVV10": 53.8, "r²SCAN": 51.7, "PBEsol": 54.0, "LDA": 56.6}, "steepest_slope_as_a_field_there_and_back_MV_per_cm": {"r²SCAN": [17.2, 17.4], "PBEsol": [17.1, 17.3], "LDA": [17.7, 18.0]}, "reversed_state's_energy_meV_per_formula_unit": {"r²SCAN+rVV10": -1.7, "r²SCAN": -1.6, "PBEsol": -1.5, "LDA": -1.6}, "r²SCAN+rVV10": {"band": "It began as a straight one by the undistorted tetragonal structure, since a band by way of the relaxed tetragonal minimum was higher.", "anions'_mean_travel_against_the_cations_A": 0.57, "effective_charge_of_an_anion_over_that_travel_e": -1.95, "images": {"charge_switched_uC_per_cm2": [0.0, 7.2, 14.1, 21.3, 29.8, 39.6, 53.5, 67.6, 77.9, 86.2, 93.5, 100.5, 107.6], "energy_meV_per_formula_unit": [0.0, 9.1, 31.2, 57.1, 76.2, 81.6, 80.2, 81.6, 75.7, 56.4, 30.2, 7.7, -1.7], "largest_force_left_eV_per_A": 0.04}}, "top": {"r²SCAN+rVV10": {"a_b_c_A": [5.21, 5.051, 5.046], "volume_per_cation_site_A3": 33.2, "by_element": {"In": {"coordination": 6.1, "bond_A": 2.183, "bader_charge_e": 2.04}, "Hf": {"coordination": 6.4, "bond_A": 2.127, "bader_charge_e": 2.74}, "Ta": {"coordination": 5.3, "bond_A": 1.987, "bader_charge_e": 3.03}, "O": {"bond_A": 2.118, "bader_charge_e": -1.36}}, "mean_anion_shifts_from_fluorite_A": {"tetragonal_along_a": 0.296, "polar_along_c": -0.066, "antipolar_along_c": -0.044}}, "gap_eV": {"r²SCAN+rVV10": 4.31, "HSE06": 5.44}}}, "with the layers changing roles": {"motion": "The spacer layers turn polar as the polar ones turn into spacers. Halfway is the Pbcn structure, or the tetragonal one where the antipolar shift vanishes.", "barrier_meV_per_formula_unit": {"r²SCAN+rVV10": 77.3, "r²SCAN": 51.8, "PBEsol": 75.1, "HSE06": 36.9}, "HSE06_along_the_band": {"about": "The r²SCAN+rVV10 top is image 9, where the start is 0. HSE06 was run on each inner image whose r²SCAN+rVV10 energy over the start is positive and exceeds 80% of HSE06's at that top, and its highest counts as its top. Its own path wasn't relaxed.", "energy_by_image_meV_per_formula_unit": {"2": 25.0, "3": 36.9, "4": 33.3, "5": 2.7, "6": -22.6, "7": -4.8, "8": 18.7, "9": 35.5, "10": 34.3}}, "polarisation_uC_per_cm2": {"r²SCAN+rVV10": 53.9, "r²SCAN": 51.7, "PBEsol": 54.1, "LDA": 56.7}, "steepest_slope_as_a_field_there_and_back_MV_per_cm": {"r²SCAN+rVV10": [14.8, 14.8], "r²SCAN": [17.8, 19.7], "PBEsol": [14.3, 15.1], "LDA": [19.3, 18.7]}, "reversed_state's_energy_meV_per_formula_unit": {"r²SCAN+rVV10": 0.9, "r²SCAN": 1.1, "PBEsol": 1.1, "LDA": 1.0}, "antipolar_shift_near_halfway_A": {"r²SCAN+rVV10": 0.4, "r²SCAN": 0.4, "PBEsol": 0.39, "LDA": 0.39}, "r²SCAN+rVV10": {"anions'_mean_travel_against_the_cations_A": 0.57, "effective_charge_of_an_anion_over_that_travel_e": -1.95, "images": {"charge_switched_uC_per_cm2": [0.0, 9.9, 20.3, 29.4, 37.6, 47.8, 53.7, 57.9, 63.5, 70.1, 83.4, 97.3, 107.8], "energy_meV_per_formula_unit": [0.0, 14.2, 44.8, 67.9, 75.9, 62.0, 48.2, 57.4, 71.1, 77.3, 58.5, 17.1, 0.9], "largest_force_left_eV_per_A": 0.03}}, "top": {"r²SCAN+rVV10": {"a_b_c_A": [5.494, 4.991, 5.111], "volume_per_cation_site_A3": 35.04, "by_element": {"In": {"coordination": 5.9, "bond_A": 2.161, "bader_charge_e": 2.03}, "Hf": {"coordination": 5.8, "bond_A": 2.086, "bader_charge_e": 2.74}, "Ta": {"coordination": 5.7, "bond_A": 1.989, "bader_charge_e": 3.05}, "O": {"coordination": 2.9, "bond_A": 2.083, "bader_charge_e": -1.36}}, "mean_anion_shifts_from_fluorite_A": {"tetragonal_along_a": 0.475, "polar_along_c": -0.098, "antipolar_along_c": 0.308}}, "gap_eV": {"r²SCAN+rVV10": 4.68, "HSE06": 5.84}}}, "across the cation planes": {"motion": "The threefold oxygens go on through a plane of cations, by the Pbcm structure. That moves charge the opposite way to the other two routes.", "barrier_meV_per_formula_unit": {"r²SCAN+rVV10": 161.5, "r²SCAN": 174.5, "PBEsol": 163.2, "LDA": 160.0, "HSE06": 191.2}, "polarisation_uC_per_cm2": {"r²SCAN+rVV10": 68.3, "r²SCAN": 69.8, "PBEsol": 68.1}, "steepest_slope_as_a_field_there_and_back_MV_per_cm": {"r²SCAN+rVV10": [17.3, 17.1], "r²SCAN": [18.3, 18.0], "PBEsol": [17.8, 17.6], "LDA": [18.0]}, "reversed_state's_energy_meV_per_formula_unit": {"r²SCAN+rVV10": 0.7, "r²SCAN": 0.8, "PBEsol": 0.8, "LDA": 0.6}, "r²SCAN+rVV10": {"anions'_mean_travel_against_the_cations_A": 0.692, "effective_charge_of_an_anion_over_that_travel_e": -2.04, "images": {"charge_switched_uC_per_cm2": [0.0, 8.0, 18.4, 32.3, 49.2, 67.9, 86.7, 103.7, 117.7, 128.4, 136.7], "energy_meV_per_formula_unit": [0.0, 10.5, 42.2, 91.6, 140.9, 161.4, 140.8, 92.7, 43.6, 11.3, 0.7], "largest_force_left_eV_per_A": 0.04}}, "top": {"r²SCAN+rVV10": {"a_b_c_A": [5.254, 4.972, 4.948], "volume_per_cation_site_A3": 32.31, "by_element": {"In": {"coordination": 5.9, "bond_A": 2.16, "bader_charge_e": 2.02}, "Hf": {"coordination": 6.2, "bond_A": 2.118, "bader_charge_e": 2.72}, "Ta": {"coordination": 5.8, "bond_A": 1.997, "bader_charge_e": 3.02}, "O": {"bond_A": 2.097, "bader_charge_e": -1.35}}, "mean_anion_shifts_from_fluorite_A": {"tetragonal_along_a": 0.367, "polar_along_c": 0.616, "antipolar_along_c": 0.616}}, "gap_eV": {"r²SCAN+rVV10": 4.3, "HSE06": 5.33}}}}, "easiest_uniform_route": {"r²SCAN+rVV10": "with the layers changing roles", "r²SCAN": "with the layers changing roles", "PBEsol": "with the layers changing roles or by the tetragonal structure (within 2 meV)", "LDA": "by the tetragonal structure", "HSE06": "with the layers changing roles"}, "lowest_free_path_found": {"search": "PET-MAD relaxed 14 paths, towards 3 reversed states. The one that was kept, by its r²SCAN+rVV10 top, began as the route across the cation planes, taken by single rows of oxygen. It has 3 high summits in PET-MAD, of which r²SCAN+rVV10 refined 1.", "barrier_meV_per_formula_unit": {"r²SCAN+rVV10": 57.8, "PBEsol": 57.0, "LDA": 56.5}, "PET-MAD": {"deepest_well_on_the_way_under_both_polar_states_meV_per_formula_unit": 13}, "r²SCAN+rVV10": {"barrier_eV_per_cell": 1.85, "barrier_over_the_lowest_uniform_one": 0.75, "rows_of_oxygen_at_the_top": {"under a fifth of the way": 5, "on their way": 3, "over four fifths of the way": 0}}, "top": {"r²SCAN+rVV10": {"a_b_c_A": [5.223, 4.987, 5.041], "volume_per_cation_site_A3": 32.83, "by_element": {"In": {"coordination": 6.3, "bond_A": 2.179, "bader_charge_e": 2.03}, "Hf": {"coordination": 6.7, "bond_A": 2.131, "bader_charge_e": 2.73}, "Ta": {"coordination": 6.2, "bond_A": 2.025, "bader_charge_e": 3.03}, "O": {"coordination": 3.3, "bond_A": 2.121, "bader_charge_e": -1.35}}, "mean_anion_shifts_from_fluorite_A": {"tetragonal_along_a": 0.355, "polar_along_c": 0.433, "antipolar_along_c": 0.439}}, "gap_eV": {"r²SCAN+rVV10": 4.16, "HSE06": 5.29}}}, "changes": {"from": "HfO2, stress-free", "the barrier to uniform reversal by the tetragonal structure, in meV per formula unit": {"r²SCAN+rVV10": -4.0, "r²SCAN": -5.1, "PBEsol": -4.0, "HSE06": -4.7, "methods_agree_on_the_sign": "yes"}, "the barrier to uniform reversal with the layers changing roles, in meV per formula unit": {"r²SCAN": -13.7, "HSE06": -15.1, "methods_agree_on_the_sign": "yes"}, "the barrier to uniform reversal across the cation planes, in meV per formula unit": {"r²SCAN+rVV10": -6.2, "r²SCAN": -7.5, "PBEsol": -7.3, "LDA": -6.2, "HSE06": -8.9, "methods_agree_on_the_sign": "yes"}, "the barrier on the lowest free path found, in meV per formula unit": {"PBEsol": -3.0, "LDA": -3.2, "methods_agree_on_the_sign": "yes"}, "the polarisation that reverses by the tetragonal structure, in μC/cm²": {"r²SCAN+rVV10": -0.1, "r²SCAN": -0.5, "PBEsol": -0.4, "LDA": -0.3, "methods_agree_on_the_sign": "too close to tell"}, "the polarisation that reverses across the cation planes, in μC/cm²": {"r²SCAN+rVV10": 0.1, "r²SCAN": 0.5, "PBEsol": 0.4, "LDA": 0.3, "methods_agree_on_the_sign": "too close to tell"}}, "r²SCAN+rVV10_structure_at_the_top_with_the_layers_changing_roles": {"cell_A": [[10.988, 0.0, 0.0], [0.0, 9.983, 0.0], [0.0, 0.0, 10.221]], "fractional_positions": {"In": "0.0260 0.9971 0.0261; 0.5276 0.4948 0.5269", "Hf": "0.0228 0.9992 0.5238; 0.9705 0.2507 0.2732; 0.9791 0.2533 0.7745; 0.0228 0.4978 0.0231; 0.0199 0.4951 0.5272; 0.9801 0.7531 0.2728; 0.9737 0.7575 0.7789; 0.2274 0.0000 0.2758; 0.2219 0.9976 0.7741; 0.2759 0.2494 0.0211; 0.2740 0.2565 0.5276; 0.2274 0.4982 0.7749; 0.2703 0.7593 0.0319; 0.2725 0.7502 0.5222; 0.5208 0.9982 0.0270; 0.5249 0.9961 0.5234; 0.4775 0.2567 0.2817; 0.4792 0.2526 0.7733; 0.5246 0.5014 0.0227; 0.4820 0.7533 0.2719; 0.7273 0.9992 0.2745; 0.7290 0.9938 0.7795; 0.7739 0.2510 0.0220; 0.7702 0.2553 0.5312; 0.7222 0.4959 0.2746; 0.7320 0.4982 0.7738; 0.7730 0.7594 0.0283; 0.7769 0.7481 0.5198", "Ta": "0.2236 0.4940 0.2758; 0.4687 0.7510 0.7725", "O": "0.1779 0.1130 0.1171; 0.0734 0.1062 0.3587; 0.1781 0.1043 0.6075; 0.0797 0.1123 0.8572; 0.0840 0.3839 0.1781; 0.1620 0.3777 0.4152; 0.0968 0.3697 0.6649; 0.1622 0.3770 0.9223; 0.1817 0.6006 0.1168; 0.0772 0.6032 0.3604; 0.1771 0.6037 0.6093; 0.0740 0.6060 0.8597; 0.1057 0.8624 0.1708; 0.1634 0.8772 0.4242; 0.0844 0.8786 0.6725; 0.1598 0.8689 0.9161; 0.4289 0.1526 0.1120; 0.3256 0.1445 0.3644; 0.4275 0.1436 0.6099; 0.3287 0.1380 0.8629; 0.3289 0.3797 0.1738; 0.4029 0.3800 0.4188; 0.3419 0.3738 0.6742; 0.4130 0.3767 0.9199; 0.4271 0.6494 0.1079; 0.3187 0.6380 0.3517; 0.4234 0.6461 0.6192; 0.3229 0.6477 0.8624; 0.3502 0.8884 0.1648; 0.4126 0.8671 0.4224; 0.3343 0.8686 0.6732; 0.4126 0.8703 0.9156; 0.6738 0.1067 0.1106; 0.5710 0.1014 0.3578; 0.6777 0.0967 0.6093; 0.5760 0.1075 0.8636; 0.5800 0.3827 0.1721; 0.6566 0.3626 0.4130; 0.6047 0.3619 0.6731; 0.6635 0.3857 0.9258; 0.6770 0.6073 0.1088; 0.5777 0.6111 0.3584; 0.6812 0.6068 0.6134; 0.5683 0.6156 0.8523; 0.5959 0.8716 0.1662; 0.6624 0.8747 0.4207; 0.5775 0.8702 0.6780; 0.6576 0.8757 0.9219; 0.9202 0.1461 0.1113; 0.8224 0.1428 0.3661; 0.9263 0.1462 0.6107; 0.8224 0.1501 0.8534; 0.8344 0.3742 0.1705; 0.9088 0.3733 0.4220; 0.8495 0.3844 0.6678; 0.9117 0.3757 0.9208; 0.9301 0.6479 0.1077; 0.8294 0.6380 0.3591; 0.9297 0.6456 0.6126; 0.8232 0.6460 0.8649; 0.8425 0.8744 0.1769; 0.9152 0.8714 0.4219; 0.8341 0.8710 0.6693; 0.9003 0.8837 0.9166"}}, "run_times": ["tighter r²SCAN+rVV10 relaxations of the phases in our DFT code, 15 runs (96 atoms): 60 to 164 s each on 8 vCPUs (AMD EPYC, Intel Xeon).", "one route's r²SCAN+rVV10 relaxations and elastic bands in our DFT code, with starts and steps from PET-MAD, 4 runs (96 atoms): 540 to 2,996 s each on 8 vCPUs (AMD EPYC, Intel Xeon).", "a search for paths with PET-MAD, and its r²SCAN+rVV10 saddles in our DFT code, 2 runs (96 atoms): 1,334 to 2,051 s each on 16 vCPUs (Intel Xeon, Intel Xeon 6975P-C).", "r²SCAN+rVV10 single points in our DFT code, with a search for lower electronic states and Bader charges (96 atoms): 2,192 s on 16 vCPUs (Intel Xeon).", "the phases, bands and saddle relaxed again in r²SCAN, in our DFT code, with steps from PET-MAD (96 atoms): 2,962 s on 8 vCPUs (Intel Xeon).", "tighter r²SCAN relaxations of the phases in our DFT code (96 atoms): 850 s on 8 vCPUs (Intel Xeon).", "r²SCAN single points in our DFT code, with a search for lower electronic states (96 atoms): 925 s on 16 vCPUs (Intel Xeon).", "the phases, bands and saddle relaxed again in PBEsol, in our DFT code, with steps from PET-MAD (96 atoms): 1,096 s on 8 vCPUs (AMD EPYC).", "tighter PBEsol relaxations of the phases in our DFT code (96 atoms): 726 s on 8 vCPUs (Intel Xeon).", "PBEsol single points in our DFT code, with a search for lower electronic states (96 atoms): 97 s on 16 vCPUs (AMD EPYC).", "the phases, bands and saddle relaxed again in LDA, in our DFT code, with steps from PET-MAD (96 atoms): 1,293 s on 8 vCPUs (AMD EPYC).", "tighter LDA relaxations of the phases in our DFT code (96 atoms): 567 s on 8 vCPUs (Intel Xeon).", "LDA single points in our DFT code, with a search for lower electronic states (96 atoms): 221 s on 16 vCPUs (AMD EPYC).", "HSE06 single points in our DFT code, with a search for lower electronic states, 2 runs (96 atoms): 82 to 83 s each on one H100.", "r²SCAN+rVV10 single points in our DFT code, with a search for lower electronic states and Berry phases (96 atoms): 1,239 s on 16 vCPUs (AMD EPYC).", "r²SCAN single points in our DFT code, with a search for lower electronic states and Berry phases (96 atoms): 2,882 s on 16 vCPUs (Intel Xeon).", "PBEsol single points in our DFT code, with a search for lower electronic states and Berry phases (96 atoms): 1,196 s on 16 vCPUs (Intel Xeon).", "LDA single points in our DFT code, with a search for lower electronic states and Berry phases (96 atoms): 616 s on 16 vCPUs (AMD EPYC 9755).", "r²SCAN+rVV10 single points in our DFT code, with a search for lower electronic states, 2 runs (96 atoms): 146 to 149 s each on 16 vCPUs (AMD EPYC)."]}